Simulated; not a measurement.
{"formula": "K3Er3SnS8", "space_group": "R-3m", "property": "orbital make-up of the electronic states", "method": {"name": "r²SCAN+rVV10, with Löwdin's projections of the states", "program": "our DFT code", "known_error": "In our tests on 61 crystals, our DFT code and VASP agreed within 0.05 eV on a centre and 1 point on a share nine times in ten, but another choice of orbitals often changes a share by 10 to 60% of itself, and typically moves a centre by 0.1 eV, or by 0.3 for an early metal's d and 0.7 for a metal's p."}, "notes": ["Our DFT code projects the states on free atoms' orbitals, made orthogonal by Löwdin's method, and our own script averages over energy, so counts and shares are approximate.", "A shell's centre is the mean energy of the middle 80% of its filled states, over all its element's atoms, and its marks are the means around their 10% and 90% points. Its count includes its share of the bonds, so a formally empty shell has one too.", "Energies are from the valence-band top, and states are counted down to −17 eV. A shell may have gaps between its marks, so its centre is a mean and needn't be a level. Weight in a distant band can pull a mark far out, and the centre too.", "The shares of the highest filled and the lowest empty state are means over any states that are degenerate with them. Those within 0.3 eV can differ, since a flatter band nearby can outweigh that state.", "The rest of the states lies in shells that aren't named, such as most elements' outer s, or in no orbital, as between the atoms. Most metals' empty p shells aren't projected on, so their neighbours' counts and shares take in part of that weight.", "The d shell of Er is wide enough to take in part of the neighbours' states, so its weight in the filled states can be too high.", "These states are calculated without spin–orbit coupling, which would split Sn 5p.", "The remaining notes are on the crystal's structure and ground state.", "Er is calculated as trivalent, with its 4f electrons held in the core, so their moment and levels are left out. Its PAW file is pslibrary's, regenerated with an added f projector that was set by agreement with VASP.", "The ground state's values with spin–orbit coupling are our DFT code's without it, plus the changes that VASP finds in r²SCAN, since our DFT code can't add it with our PAW files that hold 4f electrons in the core."], "caution": "The crystal's structure or ground state is in some doubt; see the notes after the results.", "structure": {"cell": {"a": 7.816, "c": 22.202}, "sites": [["K", "9d", 0.5, 0, 0.5], ["Er", "9e", 0.5, 0, 0], ["Sn", "3a", 0, 0, 0], ["S", "6c", 0, 0, 0.2666], ["S", "18h", 0.1598, 0.8402, 0.0654]], "relaxed_in": "r²SCAN+rVV10", "starting_structure": "a calculated one from the Alexandria database"}, "values": {"filled_shells": {"K 3p": {"electrons_per_atom": 6.0, "centre_eV": -12.74, "lower_mark_eV": -13.0, "upper_mark_eV": -12.3}, "Er 5d": {"electrons_per_atom": 1.8, "centre_eV": null, "lower_mark_eV": null, "upper_mark_eV": -1.1}, "Sn 5s": {"electrons_per_atom": 1.1, "centre_eV": -7.27, "lower_mark_eV": -12.5, "upper_mark_eV": -6.0}, "Sn 5p": {"electrons_per_atom": 1.9, "centre_eV": null, "lower_mark_eV": null, "upper_mark_eV": -2.4}, "S 3p": {"electrons_per_atom": 4.9, "centre_eV": -1.55, "lower_mark_eV": -3.1, "upper_mark_eV": -0.5}}, "shares_within_0.3_eV_of_the_valence_band_top_percent": {"S 3p": 96, "Er 5d": 2, "the rest": 2}, "shares_within_0.3_eV_of_the_conduction_band_bottom_percent": {"Sn 5s": 34, "Er 5d": 33, "S 3p": 25, "Sn 5p": 1, "the rest": 8}, "shares_of_the_highest_filled_state_percent": {"S 3p": 99, "the rest": 1}, "shares_of_the_lowest_empty_state_percent": {"Sn 5s": 34, "Er 5d": 34, "S 3p": 22, "the rest": 10}}, "ground_state": {"method": "r²SCAN+rVV10", "program": "our DFT code", "energy_above_hull_meV_per_atom": 22, "magnetic_order_without_4f_moments": "none"}, "notes_on_the_results": {"notes": ["Part of Er 5d lies far down, among the s bands, which pull its lower mark down to −11.3 eV, and can pull its centre too, which comes out at −3.23 eV, so neither is given as a value.", "Part of Sn 5p lies far down, among the s bands, which pull its lower mark down to −11.6 eV, and can pull its centre too, which comes out at −5.35 eV, so neither is given as a value.", "The highest energy at which K 3p holds most of the states is −12.56 eV, with no empty range between that and the next filled states.", "The remaining notes are on the crystal's structure and ground state.", "At its size, the gap in r²SCAN+rVV10 is typically 20 to 40% too narrow, by our tests, and can be under half the real one."]}, "run_times": {"this_property": ["Our DFT code, r²SCAN+rVV10 single point with density of states (15 atoms, 4×4×4 k-mesh, 9×9×9 k-mesh for the density of states): 33 s on 16 vCPUs (Intel Xeon)."]}}